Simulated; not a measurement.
{"formula": "InBO3", "space_group": "R-3c", "property": "surface energy and band edges", "of": {"face": "(1 0 -1 7)", "termination": "half a plane of InO2, with BO at 0.53 Å beneath it as cut"}, "method": {"name": "r²SCAN on a slab, with HSE06 for the band edges that are marked so", "program": "dft", "known_error": "In our tests on ten faces, ionisation energies were on average 0.4 eV off in HSE06 and 0.8 in r²SCAN, and up to 1.1 and 1.7 too low (MgO), and seven faces' affinities 0.3 and 0.4 eV off on average, and up to 0.9 and 1.2; the surface energy is untested."}, "notes": ["The band edges are the crystal's own, and leave out the face's states in the gap.", "The cut leaves half of one plane on each side, and a face that ends in a whole plane can have very different values.", "The cut breaks 13.1 In–O (2.17 Å) bonds per nm², for the two new faces together.", "The slab is bare and stoichiometric. A learned potential (PET-OMat) chose its cut and starting positions, from which r²SCAN relaxed it, with its middle held. A reconstruction may have been missed.", "The remaining notes are on the crystal's structure and ground state.", "The gap in r²SCAN is typically 20 to 30% too narrow, by our tests."], "structure": {"cell": {"a": 4.841, "c": 15.511}, "sites": [["In", "6b", 0, 0, 0], ["B", "6a", 0, 0, 0.25], ["O", "18e", 0.2844, 0, 0.25]], "relaxed_in": "r²SCAN", "starting_structure": "a measured one from the Crystallography Open Database", "slab": {"atoms": 180, "thickness_A": 17.6, "surface_cell": {"a": 9.68, "b": 11.33, "gamma": 102.3}}}, "values": {"surface_energy_J_per_m2": 1.2, "ionisation_energy_eV": 7.58, "electron_affinity_eV": 3.99, "ionisation_energy_hse06_eV": 8.38, "electron_affinity_hse06_eV": 3.68, "gap_at_face_eV": 2.45, "filled_surface_states_above_valence_top_eV": 0.84, "empty_surface_states_below_conduction_bottom_eV": 0.28, "tensile_surface_stress_averaged_over_directions_N_per_m": -0.1, "outer_atoms_move_out_from_slab_middle_A": {"In": -0.63, "O": -0.03}}, "ground_state": {"method": "r²SCAN", "program": "dft", "energy_above_hull_meV_per_atom": 0, "magnetic_order": "none"}, "run_times": {"this_property": ["The learned potential PET-OMat, first guess at the structure, which DFT may not use (10 atoms): 8 s on 4 vCPUs (Intel Xeon).", "The learned potential PET-OMat, screening and relaxations of candidate slabs, 3 runs (at most 128 atoms): from 95 s (1 face) to 7.2 min (13 faces) on 16 vCPUs (Intel Xeon), summing to 11 min.", "r²SCAN relaxation in a fixed cell (40 atoms, 12 k-points, cell with vacuum, 5 steps): 4 s on one H100 GPU.", "r²SCAN relaxation in a fixed cell, 5 runs (cell with vacuum): from 14 s (30 atoms, 12 k-points, 6 steps) to 1.8 min (180 atoms, 4 k-points, 5 steps) on 16 vCPUs (AMD EPYC), summing to 3.9 min.", "r²SCAN single point (40 atoms, 15 k-points, cell with vacuum): 3 s on one H100 GPU.", "r²SCAN single point, 5 runs: from 9 s (10 atoms, 135 k-points) to 52 s (20 atoms, 78 k-points) on 4 vCPUs, summing to 1.8 min.", "r²SCAN single point, 6 runs (cell with vacuum): from 9 s (30 atoms, 20 k-points) to 79 s (180 atoms, 6 k-points) on 16 vCPUs (AMD EPYC), summing to 3.4 min.", "r²SCAN single point with band energies, 3 runs (cell with vacuum): from 27 s (60 atoms, 15 k-points, bands at 22 k-points) to 2.8 min (180 atoms, 6 k-points, bands at 14 k-points) on 16 vCPUs (AMD EPYC), summing to 3.8 min.", "r²SCAN single point with band energies, 2 runs (10 atoms, bands at 1 k-point): 4 s (4×4×4 k-mesh) and 8 s (108 k-points) on 4 vCPUs (AMD EPYC).", "HSE06 single point (10 atoms, 4×4×4 k-mesh): 6 s on 16 vCPUs (Intel Xeon).", "HSE06 single point, 2 runs (cell with vacuum): 2.9 min (30 atoms, 9 k-points) and 3.7 min (40 atoms, 6 k-points) on 16 vCPUs (AMD EPYC).", "HSE06 single point (120 atoms, 4 k-points, cell with vacuum): 3.4 h on 32 vCPUs (AMD EPYC).", "Together these used 117 vCPU-hours and 6 s of an H100.", "These runs were for 3 cuts of its faces together."]}}